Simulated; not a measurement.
{"formula": "SbF3", "space_group": "Ama2", "property": "relaxed structure and ground state", "method": {"name": "BEEF-vdW", "program": "VASP 6.6.1", "in_general": "The crystal is relaxed with density functional theory in VASP, a plane-wave PAW code, using BEEF-vdW, a nonlocal van der Waals functional that was trained on molecules, solids and surfaces, with spin. DFT starts from a learned potential's guess (PET-MAD or PET-OMat) where that lies near the starting structure, and from the starting structure too where the guess goes far. A few collinear magnetic orders are tried wherever a moment survives, and the relaxation keeps the starting symmetry unless such an order lowers it. All this is at 0 K, for perfectly ordered crystals, without zero-point energy, spin–orbit coupling or a Hubbard U. VASP gives the energies, forces and stresses, and our own optimiser moves the atoms and the cell, with the stress corrected for the finite cutoff."}, "values": {"volume_Å3_per_atom": 18.75, "density_g_per_cm3": 3.96, "formation_energy_eV_per_atom": -2.453, "band_gap_eV": 4.65, "least_direct_gap_eV": 4.94, "magnetic_order": "none"}, "structure": {"cell": {"a": 7.337, "b": 7.817, "c": 5.23}, "sites": [["Sb", "4b", 0.25, 0.2241, 0], ["F", "4b", 0.25, 0.4545, 0.1592], ["F", "8c", 0.0651, 0.306, 0.7489]], "relaxed_in": "BEEF-vdW", "starting_structure": "a measured one from the Crystallography Open Database", "before_relaxation": {"space_group": "Ama2", "cell": {"a": 7.26, "b": 7.46, "c": 4.95}, "sites": [["Sb", "4b", 0.25, 0.2138, 0], ["F", "4b", 0.25, 0.4474, 0.153], ["F", "8c", 0.0685, 0.294, 0.7398]]}}, "measured": ["Measured at an unlisted temperature: a = 7.260 Å, b = 7.460 Å and c = 4.950 Å (Journal of the Chemical Society A: Inorganic, Physical, Theoretical, page 2751, 1970; COD 1527327). The relaxed volume is 11.9% larger. In the measured cell, the relaxed fractional coordinates put every atom within 0.10 Å of its measured place."], "notes_on_the_results": {"notes": ["Relaxed SbF₃: space group Ama2, 8 atoms in the primitive cell, 18.75 Å³ per atom, 3.96 g/cm³", "Neighbours: Sb has 6 F (3 at 1.98 to 1.99 and 3 at 2.66 to 2.76 Å) [SbF₃ trigonal pyramid]. F1 has 2 Sb at 1.98 and 2.76 Å (165° apart). F2 has 2 Sb at 1.99 and 2.66 Å (152° apart).", "The strongest bonds, judged by their lengths, form separate SbF₃ groups, and the shortest contact between those is Sb–F at 2.66 Å.", "Formation energy: −2.453 eV per atom, from rhombohedral Sb (space group R-3m) and F₂ molecules.", "Magnetism: no moments survive from a start with parallel spins.", "Band gap (BEEF-vdW): 4.65 eV, indirect, from the zone-boundary point k = (0, 1, 0) to Γ. The least direct gap is 4.94 eV, at the zone-boundary point k = (0, 1, 0). Here k is in the reciprocal axes of the conventional cell."]}, "run_times": {"this_calculation": ["VASP, BEEF-vdW single point (8 atoms, 32 k-points, spin-polarised, light settings): 51 s on 16 vCPUs (Intel Xeon).", "The learned potential PET-OMat, finite-difference Hessian to precondition DFT's relaxation, 3 runs (8 atoms): 8 to 9 s each on 4 vCPUs (AMD EPYC), summing to 26 s.", "VASP, BEEF-vdW relaxation, 3 runs (8 atoms): from 86 s (32 k-points, 3 steps) to 4.2 min (144 k-points, 3 steps) on 16 vCPUs, summing to 8.9 min.", "VASP, BEEF-vdW single point with band energies (8 atoms, 75 k-points, bands at 118 k-points): 65 s on 16 vCPUs (Intel Xeon).", "Together these used 2.9 vCPU-hours."]}}